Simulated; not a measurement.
{"formula": "BaYAgSe3", "space_group": "Cmcm", "property": "point defect", "of": {"defect": "Sr on Ag's site"}, "method": {"name": "r²SCAN+rVV10 supercell at one k-point, searched from several starting structures in PBEsol, corrected for its size, and set against HSE06's band edges", "program": "VASP 6.6.1, with our DFT code for the band edges and the permittivity, and pydefect 0.10.1 for the correction", "known_error": "Twenty donors' levels were 0.15 eV from measured ones on average, but the seven deeper than 0.1 eV were 0.4 off and the worst 1.4; formation energies were 0.5 eV off for Schottky and Frenkel pairs, nearly all in halides, and a like calculation of neutral oxygen vacancies was 0.8 eV off."}, "notes": ["Charges from +1 to −1 were calculated, in a supercell of 48 atoms whose images lie 9.5 Å apart. There, at one mean-value k-point, away from Γ, VASP relaxed eight defect structures with PBEsol, and then, with r²SCAN+rVV10, the best at each charge that the defect held. A relaxation stops, often at its first step in the second functional, once it is predicted to gain under 4 meV more in the first or 8 meV in the second, and that gain is counted. One that runs out of steps may have up to 50 meV left. The size correction (after Kumagai and Oba) uses a static permittivity of 12.8 to 16.5 by axis.", "Only the nearest neighbours are listed, so longer bonds may be left out.", "The remaining notes are on the crystal's structure and ground state.", "r²SCAN+rVV10 puts Cu's and Ag's filled d levels too high, so such a compound's gap is typically 0.6 to 1.1 eV too narrow, and can close."], "caution": "Some of these results are doubtful; see the notes after them.", "structure": {"cell": {"a": 4.253, "b": 14.098, "c": 10.678}, "sites": [["Ag", "4c", 0, 0.4682, 0.25], ["Ba", "4c", 0, 0.7503, 0.25], ["Y", "4a", 0, 0, 0], ["Se", "4c", 0, 0.0787, 0.25], ["Se", "8f", 0, 0.3629, 0.0494]], "relaxed_in": "r²SCAN+rVV10", "starting_structure": "a measured one from the Crystallography Open Database"}, "values": {"host_band_gap_eV": 2.07, "stable_charges": [1, 0], "transition_levels": [{"charges": "+1/0", "above_valence_band_eV": 2.03, "below_conduction_band_eV": 0.04, "kind": "shallow donor"}], "formation_energy_with_fermi_level_at_valence_band_top_eV": {"+1": 2.08, "0": 4.11}, "formation_energy_with_fermi_level_in_mid_gap_eV": 3.12, "growth_for_these_energies": {"favours_the_defect": "most", "chemical_potentials_from_elements_at_0_K_eV": {"Sr": -4.03, "Ag": 0.0}, "in_equilibrium_with": ["elemental Ag", "solid BaSe from the Materials Project", "solid BaY₂Se₄ from the Materials Project", "solid SrSe from the Materials Project"]}}, "ground_state": {"method": "r²SCAN+rVV10", "program": "our DFT code", "energy_above_hull_meV_per_atom": 0, "magnetic_order": "none"}, "notes_on_the_results": {"notes": ["Aligned by the mean electrostatic potential, HSE06's valence-band top lies 0.32 eV below r²SCAN+rVV10's, and its conduction-band bottom 0.15 eV above r²SCAN+rVV10's, whose gap is 1.60 eV with the supercell's settings. Unless it is said below, a deep level stays put while those edges move, so its depth changes by that edge's shift.", "The level (+1/0) is shallow: no deeper state of its electron was found by a search that began in PBEsol, and a hydrogen-like model with a calculated band mass of 0.67 free-electron masses binds it by roughly 0.04 eV.", "At a charge of +1, it has 4 Se at 2.74 to 2.82 Å, where Ag had 4 Se at 2.61 to 2.64 Å.", "At a charge of −1 the extra electrons spread widely from each of the search's usual starting structures that settled in PBEsol, whose conduction band lies too low. So four distorted starting structures were relaxed again at a k-point where that band lies 0.45 eV higher. None gave a settled structure with those electrons localised in the gap. A DX centre isn't ruled out."]}, "run_times": {"this_property": ["Our DFT code, r²SCAN single point, 2 runs (12 atoms): 15 s (48 k-points) and 25 s (144 k-points) on 4 vCPUs (AMD EPYC).", "Our DFT code, r²SCAN single point with band energies (12 atoms, 48 k-points, bands at 52 k-points): 10 s on 16 vCPUs (AMD EPYC).", "Our DFT code, r²SCAN single point with band energies, 2 runs (12 atoms): 11 s (48 k-points, bands at 8 k-points) and 13 s (81 k-points, bands at 4 k-points) on 4 vCPUs (AMD EPYC).", "Our DFT code, HSE06 single point (12 atoms, 48 k-points): 1.8 min on 16 vCPUs (AMD EPYC).", "Our DFT code, r²SCAN DFPT Γ-point phonons, permittivity and Born charges with their ground state (12 atoms, 81 k-points, further k-points of its own for the field's response): 76 s on 16 vCPUs (AMD EPYC).", "pydefect, finite-size charge corrections, 7 runs: 2 s each on 4 vCPUs, summing to 14 s.", "Its runs, timed or not, include those on the perfect crystal, and any on an element, but not those behind its hull of competing phases."]}}